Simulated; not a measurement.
{"formula": "AgIrBr4", "space_group": "C2/m", "property": "effective masses", "method": {"name": "r²SCAN+rVV10 without spin–orbit coupling or phonons, as the bare bands' conductivity masses, averaged over each edge's carriers at 300 K", "program": "The DFT code and BoltzTraP2 26.3.1"}, "notes": ["The layers lie in the bc plane.", "A carrier's mass is the harmonic mean over directions.", "The distance to the next band is the least at one k-point, among the states within 0.1 eV of the edge.", "Spin–orbit coupling on its heavy atoms can change the masses markedly.", "Coordinates of k are in the reciprocal axes of the conventional cell.", "The remaining notes are on the crystal's structure and ground state.", "r²SCAN+rVV10 puts Cu's and Ag's filled d levels too high, so such a compound's gap is typically 1 to 2 eV too narrow, and can close."], "caution": "Some of these results are doubtful; see the notes after them.", "structure": {"cell": {"a": 11.692, "b": 3.748, "c": 7.129, "beta": 102.53}, "sites": [["Ag", "2a", 0, 0, 0], ["Ir", "2d", 0, 0.5, 0.5], ["Br", "4i", 0.1189, 0, 0.4091], ["Br", "4i", 0.3726, 0, 0.1688]], "relaxed_in": "r²SCAN+rVV10", "starting_structure": "a calculated one from the Alexandria database"}, "values": {"electron_mass_mₑ": 1.3, "electron_masses_by_direction_mₑ": {"along b": 0.5, "along a": 3.2, "normal to the ab plane": 28}, "electron_mass_within_layers_mₑ": 0.97, "electron_density_of_states_mass_mₑ": 4.9, "effective_density_of_conduction_states_at_300_K_per_cm3": 2.7e+20, "conduction_bottom_at": "near k = (1, 0.27, 0)", "distance_to_the_next_conduction_band_eV": 0.44, "hole_mass_mₑ": 0.96, "hole_masses_by_direction_mₑ": {"along b": 0.55, "at 2° from the normal to the ab plane": 0.99, "at 2° from a": 3.5}, "hole_mass_within_layers_mₑ": 0.71, "hole_density_of_states_mass_mₑ": 1.2, "effective_density_of_valence_states_at_300_K_per_cm3": 3.3e+19, "valence_top_at": "zone-boundary point k = (1, 0, 0)", "distance_to_the_next_valence_band_eV": 0.64}, "ground_state": {"method": "r²SCAN+rVV10", "program": "dft", "energy_above_hull_meV_per_atom": 37, "magnetic_order": "none"}, "notes_on_the_results": {"notes": ["The gap of these bands, 0.90 eV, is well under HSE06's with spin–orbit coupling, 1.93, so their edges may be other states than the real ones, or have other shapes."], "on_the_method": {"known_error": "These bands' gap is far from HSE06's, which our tests don't cover, and a light band's mass can then be off by a factor of two or more."}}, "run_times": {"this_property": ["r²SCAN+rVV10 single point with band energies, 5 runs (6 atoms, 200 k-points): from 5 s (bands at 121 k-points) to 12 s (bands at 260 k-points) on 16 vCPUs (Intel Xeon), summing to 35 s.", "r²SCAN+rVV10 single point with band energies (6 atoms, 200 k-points, bands at 1 k-point): 8 s on 4 vCPUs (Intel Xeon).", "BoltzTraP2, band interpolation and Boltzmann transport (6 atoms, 3 bands, 634 irreducible k-points): 7 s on 4 vCPUs (AMD EPYC).", "Together these used 10 vCPU-minutes."]}}